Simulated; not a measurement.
{"formula": "La2W2O9", "space_group": "P-1", "property": "point defect", "of": {"defect": "V on W's site", "site": ["W", "2i", 0.3435, 0.3543, 0.7971]}, "method": {"name": "HSE06 supercell at one k-point, with the atoms held where r²SCAN left them after a search in PBEsol, and corrected for its size", "program": "VASP 6.6.1, with our DFT code for the band gap and the permittivities, and pydefect 0.10.1 for the correction", "known_error": "Twelve levels of V to Ni in five semiconductors, none an oxide or halide, lay 0.2 eV too near the valence band on average and up to 0.75."}, "notes": ["Where V has a partly filled d or f shell, its levels are less sure, since its structures and spins are r²SCAN's, and a hybrid too can misplace such a shell.", "This V has no valence electron left to give once the defect's charge is −1, so at +1 the further holes are on the host's atoms, some of which may have formed a new bond. Only the nearest neighbours are listed, so longer bonds may be left out.", "In such a compound of W, HSE06's gap may be too wide as well as too narrow, and the levels' depths err with it.", "The remaining notes are on the crystal's structure and ground state.", "In a wide-gap oxide of Ti, V, Nb, Ta, Mo or W, the gap in r²SCAN is typically 0 to 15% below the measured edge of absorption, by our tests."], "caution": "Some of these results are doubtful; see the notes after them.", "values": {"host_band_gap_eV": 4.49, "stable_charges": [1, -1, -2], "transition_levels": [{"charges": "+1/-1", "above_valence_band_eV": 1.63, "below_conduction_band_eV": 2.86}, {"charges": "-1/-2", "above_valence_band_eV": 3.21, "below_conduction_band_eV": 1.28}]}, "structure": {"cell": {"a": 7.048, "b": 7.292, "c": 7.304, "alpha": 70.42, "beta": 83.41, "gamma": 84.98}, "sites": [["La", "2i", 0.124, 0.4123, 0.2708], ["La", "2i", 0.3427, 0.8486, 0.742], ["W", "2i", 0.2219, 0.9385, 0.2711], ["W", "2i", 0.3435, 0.3543, 0.7971], ["O", "2i", 0.0091, 0.0955, 0.2288], ["O", "2i", 0.1581, 0.7459, 0.4909], ["O", "2i", 0.1545, 0.354, 0.65], ["O", "2i", 0.1818, 0.5282, 0.9038], ["O", "2i", 0.2275, 0.8181, 0.0887], ["O", "2i", 0.3127, 0.0899, 0.4166], ["O", "2i", 0.3564, 0.1973, 0.0544], ["O", "2i", 0.4786, 0.4649, 0.292], ["O", "2i", 0.4873, 0.1542, 0.7233]], "relaxed_in": "r²SCAN", "starting_structure": "a measured one from the Crystallography Open Database"}, "ground_state": {"method": "r²SCAN", "program": "our DFT code", "energy_above_hull_meV_per_atom": 0, "magnetic_order": "none"}, "notes_on_the_results": {"notes": ["Charges from +1 to −2 were calculated, in a supercell of 78 atoms whose images lie 9.7 Å apart. There, at one mean-value k-point, away from Γ, VASP relaxed 14 defect structures with PBEsol, and then, with r²SCAN, the best at each charge that the defect held. A relaxation stops, often at its first step in the second functional, once it is predicted to gain under 4 meV more in the first or 8 meV in the second, and that gain is counted. One that runs out of steps may have up to 50 meV left. The size correction (after Kumagai and Oba) uses a static permittivity of 15 to 39 by axis. Of two sites it is on the one that is lowest at a charge of −1, by 0.25 eV in PBEsol. Its other charges were started only there, and on another site its levels may differ.", "VASP then ran HSE06 on four of the defect's structures and on the perfect cell, with the atoms held. Those are the states that were stable in r²SCAN or might become so, and the hybrid hasn't tested any other charge. The valence-band top is the perfect cell's highest level, moved by r²SCAN's step from its k-point to the true top, and the gap of 4.5 eV is HSE06's by our DFT code. These values leave out spin–orbit coupling, which narrows the ground state's gap by 0.02 eV.", "As the Fermi level rises through the gap, the defect's charge goes from +1 to −1, then −2. (+1/−1) lies 1.63 eV above the valence-band top and 2.86 eV below the conduction-band bottom. It takes more than one electron at once (negative U), and there the charge 0 lies 0.28 eV higher. (−1/−2) lies 3.21 eV above the valence-band top and 1.28 eV below the conduction-band bottom.", "Counting from the valence-band top, the study from r²SCAN's energies, in the same gap, has (+1/−1) at 1.50 eV; (−1/−2) at 3.60 eV.", "At a charge of −1, it has 5 O at 1.73 to 1.93 Å, where W had 5 O at 1.81 to 1.93 Å. At a charge of −2, with one unpaired electron and 91% of the atoms' spin on one V, it has 5 O at 1.77 to 1.99 Å, where W had 5 O at 1.81 to 1.93 Å. At a charge of +1, it has 5 O at 1.70 to 1.97 Å, where W had 5 O at 1.81 to 1.93 Å, and lies 0.3 Å off the site.", "At a charge of +1, HSE06 leaves a force of 1.0 eV/Å, net of any in the perfect cell, on an atom, so that state might gain up to some tenths of an eV by relaxing.", "Another form of this crystal is 4 meV per atom lower, so this one may be unstable to a distortion that this supercell can't hold."]}, "run_times": {"this_property": ["Our DFT code, r²SCAN single point (26 atoms, 36 k-points): 26 s on 4 vCPUs (Intel Xeon Platinum 8259CL).", "Our DFT code, HSE06 single point with band energies (26 atoms, 3×3×3 k-mesh, bands at 1 k-point): 2.2 min on 16 vCPUs (AMD EPYC).", "Our DFT code, r²SCAN single point with band energies (26 atoms, 60 k-points, bands at 4 k-points): 65 s on 4 vCPUs (Intel Xeon Platinum 8259CL).", "Our DFT code, r²SCAN DFPT Γ-point phonons, permittivity and Born charges with their ground state (26 atoms, 36 k-points, further k-points of its own for the field's response): 6 s on one H100 GPU.", "pydefect, finite-size charge corrections, 16 runs: 2 to 4 s each on 4 vCPUs, summing to 39 s.", "Its runs, timed or not, include those on the perfect crystal, and the semilocal search for the defect's structures."]}}